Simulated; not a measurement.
{"formula": "ZnS", "space_group": "P3m1", "property": "Bader charges", "method": {"name": "r²SCAN, with Bader's analysis of the density", "program": "our DFT code", "known_error": "In our tests on over 100 crystals, our DFT code's and VASP's mean charges of an element differed by 0.01 e in the median, and by about 0.3 e at most, in perchlorates, where our DFT code's match a calculation with all the electrons."}, "notes": ["A Bader charge is not an oxidation state: in a salt it's usually smaller, and in an alloy it also counts how the atoms share the space.", "Our own script averages the atoms' charges, and gives any maximum of the density on a bond between two like atoms of a non-metal or metalloid to those atoms.", "The remaining notes are on the crystal's structure and ground state.", "The gap in r²SCAN is typically 20 to 30% too narrow, by our tests."], "values": {"mean_charges_e": {"Zn": 0.97, "S": -0.97}, "mean_basin_volumes_Å3": {"Zn": 13.1, "S": 26.0}}, "structure": {"cell": {"a": 3.81, "c": 62.275}, "sites": [["Zn", "1a", 0, 0, 0], ["Zn", "1a", 0, 0, 0.1001], ["Zn", "1a", 0, 0, 0.25], ["Zn", "1a", 0, 0, 0.3501], ["Zn", "1a", 0, 0, 0.5], ["Zn", "1a", 0, 0, 0.65], ["Zn", "1a", 0, 0, 0.8], ["Zn", "1b", "1/3", "2/3", 0.15], ["Zn", "1b", "1/3", "2/3", 0.3], ["Zn", "1b", "1/3", "2/3", 0.45], ["Zn", "1b", "1/3", "2/3", 0.6], ["Zn", "1b", "1/3", "2/3", 0.7001], ["Zn", "1b", "1/3", "2/3", 0.85], ["Zn", "1b", "1/3", "2/3", 0.9501], ["Zn", "1c", "2/3", "1/3", 0.05], ["Zn", "1c", "2/3", "1/3", 0.2], ["Zn", "1c", "2/3", "1/3", 0.4], ["Zn", "1c", "2/3", "1/3", 0.55], ["Zn", "1c", "2/3", "1/3", 0.75], ["Zn", "1c", "2/3", "1/3", 0.9], ["S", "1a", 0, 0, 0.0375], ["S", "1a", 0, 0, 0.1375], ["S", "1a", 0, 0, 0.2874], ["S", "1a", 0, 0, 0.3875], ["S", "1a", 0, 0, 0.5375], ["S", "1a", 0, 0, 0.6875], ["S", "1a", 0, 0, 0.8375], ["S", "1b", "1/3", "2/3", 0.1875], ["S", "1b", "1/3", "2/3", 0.3376], ["S", "1b", "1/3", "2/3", 0.4875], ["S", "1b", "1/3", "2/3", 0.6374], ["S", "1b", "1/3", "2/3", 0.7375], ["S", "1b", "1/3", "2/3", 0.8874], ["S", "1b", "1/3", "2/3", 0.9875], ["S", "1c", "2/3", "1/3", 0.0876], ["S", "1c", "2/3", "1/3", 0.2375], ["S", "1c", "2/3", "1/3", 0.4375], ["S", "1c", "2/3", "1/3", 0.5875], ["S", "1c", "2/3", "1/3", 0.7875], ["S", "1c", "2/3", "1/3", 0.9375]], "relaxed_in": "r²SCAN", "starting_structure": "a calculated one from the Materials Project"}, "ground_state": {"method": "r²SCAN", "program": "our DFT code", "energy_above_hull_meV_per_atom": 0, "magnetic_order": "none"}, "run_times": {"this_property": ["Our DFT code, r²SCAN single point with Bader charges (40 atoms, 100 k-points): 39 s on 16 vCPUs (AMD EPYC)."]}}